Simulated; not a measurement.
{"formula": "MnIn2GaO6", "space_group": "P1", "property": "Bader charges", "method": {"name": "r²SCAN+U (U = 1.7 eV on Mn), with Bader's analysis of the density", "program": "our DFT code", "known_error": "In our tests on over 100 crystals, our DFT code's and VASP's mean charges of an element differed by 0.01 e in the median, and by about 0.3 e at most, in perchlorates, where our DFT code's match a calculation with all the electrons."}, "notes": ["A Bader charge is not an oxidation state: in a salt it's usually smaller, and in an alloy it also counts how the atoms share the space.", "Our own script averages the atoms' charges, and gives any maximum of the density on a bond between two like atoms of a non-metal or metalloid to those atoms.", "The remaining notes are on the crystal's structure and ground state.", "In our tests on oxides, the gap in r²SCAN with a U missed measured ones by 0.5 eV on average, and was about as often too wide as too narrow.", "r²SCAN+U can choose the wrong magnetic order, or give one to a crystal that really has none."], "caution": "The crystal's structure or ground state is in some doubt; see the notes after the results.", "values": {"mean_charges_e": {"Mn": 1.83, "In": 1.96, "Ga": 1.99, "O": -1.29}, "mean_basin_volumes_Å3": {"Mn": 8.1, "In": 11.9, "Ga": 7.2, "O": 12.2}}, "structure": {"cell": {"a": 5.204, "b": 5.278, "c": 5.481, "alpha": 62.02, "beta": 89.69, "gamma": 61.61}, "sites": [["Mn", "1a", 0, 0, 0], ["In", "1a", 0.2127, 0.5654, 0.6409], ["In", "1a", 0.7158, 0.563, 0.1394], ["Ga", "1a", 0.4979, 0.9966, 0.4933], ["O", "1a", 0.1308, 0.0841, 0.2827], ["O", "1a", 0.2781, 0.0815, 0.7964], ["O", "1a", 0.402, 0.4488, 0.3183], ["O", "1a", 0.6161, 0.5213, 0.776], ["O", "1a", 0.7864, 0.837, 0.2881], ["O", "1a", 0.8882, 0.8326, 0.8006]], "relaxed_in": "r²SCAN+U (U = 1.7 eV on Mn)", "starting_structure": "a calculated one from the Alexandria database"}, "ground_state": {"method": "r²SCAN+U", "program": "our DFT code", "energy_above_hull_meV_per_atom": 57, "magnetic_order": "antiferromagnetic", "kind_of_order_is_decided_in_this_method": false}, "notes_on_the_results": {"notes": ["The remaining notes are on the crystal's structure and ground state.", "The magnetic order is undecided, since the lowest states are too close to rank with confidence.", "The gap depends on the order: in r²SCAN+U and on the same k-points, another state, with a net moment of 4.0 μB per formula unit, has a gap that is 0.30 eV narrower."]}, "run_times": {"this_property": ["Our DFT code, r²SCAN+U single point with Bader charges (20 atoms, 196 k-points, spin-polarised): 93 s on 16 vCPUs (AMD EPYC)."]}}